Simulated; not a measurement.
{"formula": "MgTi4Se8", "space_group": "C2/m", "property": "Bader charges", "method": {"name": "r²SCAN, with Bader's analysis of the density", "program": "our DFT code", "known_error": "In our tests on over 100 crystals, our DFT code's and VASP's mean charges of an element differed by 0.01 e in the median, and by about 0.3 e at most, in perchlorates, where our DFT code's match a calculation with all the electrons."}, "notes": ["Sites are numbered by element in the order of the structure's list, and are given only where an element's atoms differ by 0.05 e or more.", "A Bader charge is not an oxidation state: in a salt it's usually smaller, and in an alloy it also counts how the atoms share the space.", "Our own script averages the atoms' charges, and gives any maximum of the density on a bond between two like atoms of a non-metal or metalloid to those atoms.", "Electrons between the atoms, as in an electride, count as an atom's unless the density has a maximum there.", "The remaining notes are on the crystal's structure and ground state.", "Without a U, r²SCAN can turn an insulating sulfide or selenide with moments into a metal, as r²SCAN did GaV₄S₈ in our tests, though most such metals had no gap in HSE06 either."], "caution": "The crystal's structure or ground state is in some doubt; see the notes after the results.", "structure": {"cell": {"a": 12.485, "b": 7.224, "c": 8.889, "beta": 133.83}, "sites": [["Mg", "2a", 0, 0, 0], ["Ti", "4h", 0, 0.2617, 0.5], ["Ti", "4i", 0.259, 0, 0.5097], ["Se", "4i", 0.029, 0, 0.7268], ["Se", "4i", 0.4631, 0, 0.2575], ["Se", "8j", 0.2159, 0.2497, 0.2607]], "relaxed_in": "r²SCAN", "starting_structure": "a calculated one from the Alexandria database"}, "values": {"mean_charges_e": {"Mg": 1.68, "Ti": 1.67, "Se": -1.05}, "charges_of_unlike_sites_e": {"Se1": -1.09, "Se2": -0.92, "Se3": -1.09}, "mean_basin_volumes_Å3": {"Mg": 6.0, "Ti": 9.9, "Se": 30.5}}, "ground_state": {"method": "r²SCAN", "program": "our DFT code", "energy_above_hull_meV_per_atom": 4, "magnetic_order": "ferromagnetic", "kind_of_order_is_decided_in_this_method": false}, "notes_on_the_results": {"notes": ["The remaining notes are on the crystal's structure and ground state.", "Learned potentials relaxed some other structures of this formula and put them higher, and DFT didn't calculate them, so one may still be lower.", "The magnetic order is undecided, since the lowest states are too close to rank with confidence. DFT often gives a metal weak moments that the real one lacks, so this one's may not be real."]}, "run_times": {"this_property": ["Our DFT code, r²SCAN single point with Bader charges (13 atoms, 360 k-points, spin-polarised): 74 s on 16 vCPUs (AMD EPYC)."]}}